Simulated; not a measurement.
{"formula": "Cs2AgBiCl6", "space_group": "Fm-3m", "property": "the elastic constants, and the bulk, shear and Young's moduli", "method": {"name": "small strains, starting from the crystal as relaxed in r²SCAN+D4", "program": "our DFT code", "run_in": "r²SCAN+D4", "as_run": ["Our DFT code strained the relaxed crystal, in r²SCAN+D4."], "in_general": "The cell is strained slightly along each independent direction, its atoms are relaxed, and the elastic constants are read from the stresses, in the ground state's own method and magnetic order. The moduli are Hill's means for a dense polycrystal at 0 K. They say how a perfect crystal gives at first, and nothing of when it yields or breaks. Our DFT code, VASP or ABINIT gives the forces and stresses, and our own scripts fit the constants to them. Outside our DFT code they also relax the atoms, and they correct VASP's stress for its cutoff."}, "notes": ["Our DFT code strained the relaxed crystal, in r²SCAN+D4."], "structure": {"cell": {"a": 10.77}, "sites": [["Cs", "8c", 0.25, 0.25, 0.25], ["Ag", "4a", 0, 0, 0], ["Bi", "4b", 0.5, 0.5, 0.5], ["Cl", "24e", 0.2491, 0, 0]], "relaxed_in": "r²SCAN+D4", "starting_structure": "a measured one from the Crystallography Open Database"}, "values": {"bulk_modulus_in_GPa": 30, "shear_modulus_in_GPa": 11, "Young's_modulus_in_GPa": 29}, "notes_on_the_results": {"notes": ["Elastic constants in GPa (atoms relaxed under strains of about 1%): C₁₁ = 49.4, C₁₂ = 19.7, C₄₄ = 9.0.", "A polycrystal, by Hill's mean: bulk modulus 29.6 GPa, shear modulus 11.0 GPa, Young's modulus 29.3 GPa, Poisson's ratio 0.33.", "A scan of these strained cells with the program dftd4 found no sharp step in D4."]}, "run_times": {"this_calculation": ["Our DFT code, r²SCAN+D4 relaxation in a fixed cell for the elastic constants, 3 runs (10 atoms, 4×4×4 k-mesh): from 9 s (1 step) to 35 s (3 steps) on 4 vCPUs, summing to 67 s.", "dftd4, D4 dispersion coefficients under strain (10 atoms): 1 s on 4 vCPUs (AMD EPYC).", "Together these used 4.5 vCPU-minutes."]}}